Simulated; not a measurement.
{"formula": "K2NiP2", "space_group": "Cmcm", "property": "infrared spectrum", "method": {"name": "r²SCAN, from the harmonic vibrations at Γ and the Born charges", "program": "dft", "known_error": "In our tests of r²SCAN on 200 measured infrared and Raman lines of 41 crystals, half of the frequencies were within 1.6% and nine in ten within 7%, soft ones worst, but no intensity was compared with a measurement."}, "notes": ["By symmetry, the optical modes are 4Ag + 4B1g + B2g + 3B3g, seen in Raman spectra alone; 4B1u + 5B2u + 4B3u, seen in infrared spectra alone; and 2Au, seen in neither.", "Only a few kinds of bond are examined in naming a mode's motion, so it may also stretch others.", "The lines are at their harmonic, transverse frequencies. Stability away from Γ wasn't calculated. Intensities are areas, averaged over directions and for a mole of the formula as it's written. A relative one has the largest as 100, and is null where symmetry forbids the line. Brackets give the direction of the field that is absorbed. Only the main shares of the kinetic energy are given."], "caution": "Some of these results are doubtful; see the notes after them.", "structure": {"cell": {"a": 6.407, "b": 13.724, "c": 5.55}, "sites": [["K", "4c", 0, 0.2125, 0.25], ["K", "4c", 0, 0.5843, 0.25], ["Ni", "4a", 0, 0, 0], ["P", "8g", 0.1698, 0.8998, 0.25]], "relaxed_in": "r²SCAN", "starting_structure": "a measured one from the Crystallography Open Database"}, "values": {"infrared_active_lines": 13, "strongest_line_cm-1": 475, "its_intensity_km_per_mol": 121, "total_intensity_km_per_mol": 606, "highest_polar_longitudinal_frequency_cm-1": 485, "lines": [{"frequency_cm-1": 83, "symmetry": "B1g", "relative_intensity": null, "raman_active": true, "kinetic_energy": "K 63%, P 37%"}, {"frequency_cm-1": 91, "symmetry": "B1u (∥ c)", "relative_intensity": 27, "raman_active": false, "kinetic_energy": "K 89%"}, {"frequency_cm-1": 92, "symmetry": "B3u (∥ a)", "relative_intensity": 42, "raman_active": false, "kinetic_energy": "Ni 43%, K 37%, P 20%"}, {"frequency_cm-1": 93, "symmetry": "B1g", "relative_intensity": null, "raman_active": true, "kinetic_energy": "P 59%, K 41%"}, {"frequency_cm-1": 95, "symmetry": "Au", "relative_intensity": null, "raman_active": false, "kinetic_energy": "Ni 81%, P 19%"}, {"frequency_cm-1": 100, "symmetry": "B2u (∥ b)", "relative_intensity": 30, "raman_active": false, "kinetic_energy": "K 80%"}, {"frequency_cm-1": 106, "symmetry": "Ag", "relative_intensity": null, "raman_active": true, "kinetic_energy": "K 100%"}, {"frequency_cm-1": 110, "symmetry": "B3g", "relative_intensity": null, "raman_active": true, "kinetic_energy": "K 100%"}, {"frequency_cm-1": 113, "symmetry": "B3u (∥ a)", "relative_intensity": 2, "raman_active": false, "kinetic_energy": "K 78%, P 22%"}, {"frequency_cm-1": 127, "symmetry": "B3g", "relative_intensity": null, "raman_active": true, "kinetic_energy": "K 97%"}, {"frequency_cm-1": 128, "symmetry": "B1u (∥ c)", "relative_intensity": 80, "raman_active": false, "kinetic_energy": "K 66%, P 18%, Ni 16%"}, {"frequency_cm-1": 131, "symmetry": "B1u (∥ c)", "relative_intensity": 0, "raman_active": false, "kinetic_energy": "Ni 88%"}, {"frequency_cm-1": 134, "symmetry": "Ag", "relative_intensity": null, "raman_active": true, "kinetic_energy": "K 100%"}, {"frequency_cm-1": 134, "symmetry": "B1g", "relative_intensity": null, "raman_active": true, "kinetic_energy": "K 95%"}, {"frequency_cm-1": 143, "symmetry": "B3u (∥ a)", "relative_intensity": 70, "raman_active": false, "kinetic_energy": "P 54%, K 45%"}, {"frequency_cm-1": 150, "symmetry": "B2u (∥ b)", "relative_intensity": 82, "raman_active": false, "kinetic_energy": "K 77%"}, {"frequency_cm-1": 170, "symmetry": "B2u (∥ b)", "relative_intensity": 0, "raman_active": false, "kinetic_energy": "Ni 82%, P 16%"}, {"frequency_cm-1": 237, "symmetry": "B2g", "relative_intensity": null, "raman_active": true, "kinetic_energy": "P 100%", "motion": "stretches Ni–P"}, {"frequency_cm-1": 245, "symmetry": "B3u (∥ a)", "relative_intensity": 69, "raman_active": false, "kinetic_energy": "P 73%, Ni 26%", "motion": "stretches Ni–P"}, {"frequency_cm-1": 246, "symmetry": "Ag", "relative_intensity": null, "raman_active": true, "kinetic_energy": "P 99%"}, {"frequency_cm-1": 248, "symmetry": "Au", "relative_intensity": null, "raman_active": false, "kinetic_energy": "P 81%, Ni 19%", "motion": "stretches Ni–P"}, {"frequency_cm-1": 260, "symmetry": "B3g", "relative_intensity": null, "raman_active": true, "kinetic_energy": "P 97%"}, {"frequency_cm-1": 286, "symmetry": "B1g", "relative_intensity": null, "raman_active": true, "kinetic_energy": "P 99%", "motion": "stretches Ni–P"}, {"frequency_cm-1": 328, "symmetry": "B2u (∥ b)", "relative_intensity": 0, "raman_active": false, "kinetic_energy": "Ni 54%, P 46%", "motion": "stretches Ni–P"}, {"frequency_cm-1": 359, "symmetry": "B1u (∥ c)", "relative_intensity": 0, "raman_active": false, "kinetic_energy": "Ni 61%, P 38%", "motion": "stretches Ni–P"}, {"frequency_cm-1": 475, "symmetry": "B2u (∥ b)", "relative_intensity": 100, "raman_active": false, "kinetic_energy": "P 87%", "motion": "stretches Ni–P and P–P"}, {"frequency_cm-1": 503, "symmetry": "Ag", "relative_intensity": null, "raman_active": true, "kinetic_energy": "P 100%", "motion": "stretches P–P"}]}, "ground_state": {"method": "r²SCAN", "program": "dft", "energy_above_hull_meV_per_atom": 0, "magnetic_order": "none"}, "notes_on_the_results": {"notes": ["The second strongest line, at 150 cm⁻¹, is 82% as strong as the strongest, so a small error could make them change places.", "The Born charges, as means over directions and each element's atoms, are 1.23 for K, −0.45 for Ni and −1.00 for P. A line's dipole needn't follow from the mean Born charges, since their principal values run from 0.82 to 1.66 for K, from −1.12 to 0.24 for Ni and from −2.11 to −0.23 for P.", "The remaining notes are on the crystal's structure and ground state.", "At its size, the gap in r²SCAN is typically 20 to 40% too narrow, by our tests, and can be under half the real one."]}, "run_times": {"this_property": ["r²SCAN DFPT Γ-point phonons, permittivity and Born charges with their ground state (10 atoms, 160 k-points, further k-points of its own for the field's response): 1.7 min on 16 vCPUs (Intel Xeon)."]}}